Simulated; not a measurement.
{"formula": "NiO2", "space_group": "P-3m1", "property": "a calculation that gave no result", "of": {"calculation": "a search for hops in a learned potential", "settings": {"ion": "O", "by": "interstitial"}}, "method": {"name": "a search for hops in a learned potential, for the crystal as relaxed in r²SCAN+U+rVV10 (U = 2.4 eV on Ni)", "program": "UPET 0.3.1, and the DFT code"}, "notes": ["The remaining notes are on the crystal's structure and ground state.", "In a compound of low-spin Fe, Co or Ni without moments, the gap in r²SCAN+U+rVV10 can be too wide as well as too narrow."], "structure": {"cell": {"a": 2.77, "c": 4.35}, "sites": [["Ni", "1a", 0, 0, 0], ["O", "2d", "1/3", "2/3", 0.2171]], "relaxed_in": "r²SCAN+U+rVV10 (U = 2.4 eV on Ni)", "starting_structure": "a calculated one from the Materials Project"}, "ground_state": {"method": "r²SCAN+U+rVV10", "program": "dft", "energy_above_hull_meV_per_atom": 156, "magnetic_order": "none"}, "notes_on_the_results": {"notes": ["No barrier is given for interstitial O, since the search in the learned potential failed to reach the saddle of a hop that may decide the barrier, and a second search, in PET-OMat, gave no sound path either. So DFT had no sound path to calculate. The search ran in the learned potential PET-MAD, in a supercell of 72 atoms that repeats every 8.7 Å, with the crystal's lattice held. The interstitial and its saddles were then relaxed again in a cell of 216 atoms (12.9 Å), whose energies are given. The potential has no notion of charge. The interstitial can rest in several forms. Form A is at (0.18, 0.36, 0.34), with 1 Ni at 1.79 Å and 1 O at 1.33 Å. Form B, which is 0.68 eV higher, is at (0.33, 0.67, 0.45), with 1 O at 1.28 Å. Energies are counted from the interstitial's lowest form. The interstitial's lowest hops are one from form A to form A, in which 2 atoms move together, by 0.92 and 0.92 Å, with its saddle at 0.94 eV; one from form A to form A, in which 2 atoms move, but not in step, by 3.02 and 0.92 Å, at 1.47 eV; one from form A to form A, in which 2 atoms move together, by 2.92 and 0.92 Å, at 1.74 eV; one from form A to form A, in which 2 atoms move, but not in step, by 2.36 and 2.23 Å, at 2.68 eV; one from form A to form A, in which 2 atoms move together, by 3.47 and 0.92 Å, at 2.68 eV. Of 40 candidate hops, 5 were followed to a saddle. As the potential relaxes them, without DFT, the hops that it followed to a saddle cross the crystal in the ab plane at 1.47 eV, which is at best an upper limit. That figure doesn't count as a value. Halfway along, and roughly relaxed by the potential in the smaller cell, one hop whose saddle wasn't reached lies at 0.10 eV. The search broke down there, so that is no result. The search was then repeated with PET-OMat as the potential. Halfway along, and roughly relaxed by the potential in the smaller cell, one hop whose saddle wasn't reached lies at 0.12 eV. The search broke down there, so that is no result. Its band had its highest image at 9.64 eV when given up, which is no result either. Every barrier, place, length and energy here, but the perfect crystal's, comes from structures that the learned potential relaxed and DFT didn't. Fixed settings of the search for hops, unless a run says otherwise: BFGS relaxes the defect's forms to 0.015 eV/Å or for 150 steps, whichever comes first. Each hop is first relaxed halfway along, in up to 5 of the roomiest ways past the atoms in between. Only hops that may bear on a barrier, and a few more, get a band, by one of those ways. Another way gets one only if its middle lies below that band's top, so a lower way can be missed. A band starts with 5 to 9 images between its ends, and has springs of 1 eV/Å² and the improved tangent. FIRE moves it to 0.3 eV/Å or for 25 steps, and then, with its top image climbing and looser limits for the others, to 0.04 eV/Å or for 80 steps. A band that passes a resting place is split there. A top image that hasn't settled is then moved on its own, by BFGS. A hop is given up if its ends relax to other places, if over 0.12 eV/Å is left on its top image, or if an atom jumps over 2.2 Å between images. In a larger cell BFGS relaxes each form and saddle to 0.01 eV/Å or for 110 steps, with a saddle kept from moving along its unstable mode, or along its band if none is found. It counts as lost there if its fastest atom's distance to one of its 4 nearest neighbours changes by over 0.3 Å. Any band still running 120 minutes into the search is stopped, and so is any relaxation at 180 minutes. Fixed settings of the denser bands in PET-MAD: up to 12 hops that still have no saddle, and may decide the easiest path or the barrier that was asked for, get such bands from two starts, and keep the lower. Those have 7 to 35 images between their ends, whatever number the run has set, and springs of 5 eV/Å². FIRE moves them whole for up to 250 steps, and only then do their top images climb, by BFGS. They are given up 220 minutes into the search, and in this potential the search's other two limits on time are 180 minutes longer than usual. Within one search, any second potential only recalculates the energies, with no atom moved, and its figures aren't given here."]}, "run_times": {"this_calculation": ["The learned potential PET-MAD, relaxations and nudged elastic bands for an interstitial's hops, then single points of the smaller cell in PET-OMat (73 atoms, at least 5 paths, minima and saddles relaxed again with 217 atoms): 4.0 h on 16 vCPUs (AMD EPYC).", "The learned potential PET-OMat, relaxations and nudged elastic bands for an interstitial's hops, then single points of the smaller cell in PET-MAD (73 atoms, at least 1 path, minima and saddles relaxed again with 217 atoms): 50 min on 16 vCPUs (AMD EPYC).", "Together these used 77 vCPU-hours."]}}